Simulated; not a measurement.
{"formula": "LiCuGeF6", "space_group": "P-31c", "property": "band gap", "method": {"name": "HSE06, without phonons or spin–orbit coupling, but for the values that name the coupling", "program": "dft", "known_error": "In our tests on 80 compounds of Cu or Ag, HSE06 missed the measured gap by 0.35 eV on average, and was usually too narrow."}, "values": {"band_gap_eV": 2.57, "gap_type": "direct", "valence_top_at": "Γ", "conduction_bottom_at": "Γ", "least_direct_gap_eV": 2.57, "band_gap_with_spin_orbit_eV": 2.54}, "structure": {"cell": {"a": 5.036, "c": 9.265}, "sites": [["Li", "2c", "1/3", "2/3", 0.25], ["Cu", "2b", 0, 0, 0], ["Ge", "2d", "2/3", "1/3", 0.25], ["F", "12i", 0.0296, 0.376, 0.64]], "relaxed_in": "r²SCAN", "starting_structure": "a calculated one from the Alexandria database"}, "ground_state": {"method": "r²SCAN", "program": "dft", "energy_above_hull_meV_per_atom": 87, "band_gap_eV": 0.58, "magnetic_order": "none"}, "notes_on_the_results": {"notes": ["The gap with spin–orbit coupling is HSE06's, less the 0.03 eV that the coupling takes from the gap in r²SCAN on this structure."]}, "run_times": {"this_property": ["HSE06 single point with band energies (18 atoms, 75 k-points, bands at 3 k-points): 40 s on 16 vCPUs (Intel Xeon).", "r²SCAN+SOC single point with band energies (18 atoms, 75 k-points, with a search for the band edges over many further k-points): 27 s on 16 vCPUs (Intel Xeon).", "Together these used 18 vCPU-minutes.", "Of these, the runs added for a study of the band edges with spin–orbit coupling (methods run: r²SCAN+SOC) used 7.2 vCPU-minutes.", "A calculation may also rest on runs that weren't added for it."]}}